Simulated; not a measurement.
{"formula": "HgCrBr3", "space_group": "R-3", "property": "orbital make-up of the electronic states", "method": {"name": "r²SCAN+U+rVV10 (U = 1 eV on Cr), with Löwdin's projections of the states", "program": "our DFT code", "known_error": "In our tests on eleven compounds of Cr to Ni, VASP's U, which acts on other orbitals than our DFT code's, gave the d states 1 to 9 points more of the valence edge, in one made the lowest empty state another band's, and moved the d states' centre up by up to 0.4 eV and the anion's p down by up to 0.6 in the five where those were compared, while another choice of orbitals often changes a share by 10 to 60% of itself."}, "notes": ["Our DFT code projects the states on free atoms' orbitals, made orthogonal by Löwdin's method, and our own script averages over energy, so counts and shares are approximate.", "A shell's centre is the mean energy of the middle 80% of its filled states, over all its element's atoms, and its marks are the means around their 10% and 90% points. Its count includes its share of the bonds, so a formally empty shell has one too.", "Energies are from the valence-band top, and states are counted down to −17 eV. A shell may have gaps between its marks, so its centre is a mean and needn't be a level. Weight in a distant band can pull a mark far out, and the centre too.", "The U lowers the filled states of the shell that it acts on and raises the empty ones, so these figures depend on its size.", "The shares of the highest filled and the lowest empty state are means over any states that are degenerate with them. Those within 0.3 eV can differ, since a flatter band nearby can outweigh that state.", "These states are calculated without spin–orbit coupling, which would split Br 4p and Hg 5d.", "The remaining notes are on the crystal's structure and ground state.", "In our tests on five chlorides and bromides, the gap in r²SCAN with a U was up to 1.5 eV too narrow.", "r²SCAN+U+rVV10 can choose the wrong magnetic order, or give one to a crystal that really has none."], "caution": "Some of these results are doubtful; see the notes after them.", "structure": {"cell": {"a": 6.308, "c": 26.771}, "sites": [["Hg", "6c", 0, 0, 0.1638], ["Cr", "6c", 0, 0, 0.333], ["Br", "18f", 0.0012, 0.3515, 0.0541]], "relaxed_in": "r²SCAN+U+rVV10 (U = 1 eV on Cr)", "starting_structure": "a calculated one from the Alexandria database"}, "values": {"filled_shells": {"Hg 5d": {"electrons_per_atom": 10.0, "centre_eV": -5.08, "lower_mark_eV": -5.3, "upper_mark_eV": -4.8}, "Cr 3d": {"electrons_per_atom": 4.6, "centre_eV": -3.84, "lower_mark_eV": -6.0, "upper_mark_eV": -2.3}, "Br 4p": {"electrons_per_atom": 5.3, "centre_eV": -3.75, "lower_mark_eV": -5.5, "upper_mark_eV": -2.1}}, "shares_within_0.3_eV_of_the_valence_band_top_percent": {"Br 4p": 4, "Cr 3d": 2, "the rest": 94}, "shares_within_0.3_eV_of_the_conduction_band_bottom_percent": {"Cr 3d": 55, "Br 4p": 38, "the rest": 7}, "shares_of_the_highest_filled_state_percent": {"Br 4p": 4, "the rest": 96}, "shares_of_the_lowest_empty_state_percent": {"Cr 3d": 57, "Br 4p": 38, "the rest": 5}, "other_spins_edge_below_the_valence_band_top_eV": 0.02, "other_spins_edge_above_the_conduction_band_bottom_eV": 1.24, "top_and_bottom_have_opposite_spins": false}, "ground_state": {"method": "r²SCAN+U+rVV10", "program": "our DFT code", "energy_above_hull_meV_per_atom": 82, "magnetic_order": "ferromagnetic", "kind_of_order_is_decided_in_this_method": false}, "notes_on_the_results": {"notes": ["The rest of the states lies in shells that aren't named, such as most elements' outer s, or in no orbital, as between the atoms. At the valence-band top it is so large that the named shells are a poor description. Most metals' empty p shells aren't projected on, so their neighbours' counts and shares take in part of that weight.", "The remaining notes are on the crystal's structure and ground state.", "The magnetic order is undecided, since the lowest states are too close to rank with confidence.", "The gap depends on the order: in r²SCAN+U+rVV10 and on the same k-points, another state, with opposed spins and no net moment, has a gap that is 0.05 eV wider.", "The electrons with a U may settle in several states, and this is the lowest that a search found in this cell."]}, "run_times": {"this_property": ["Our DFT code, r²SCAN+U+rVV10 single point with density of states (10 atoms, 6×6×6 k-mesh, 11×11×11 k-mesh for the density of states, spin-polarised): 58 s on 16 vCPUs (Intel Xeon)."]}}